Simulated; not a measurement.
{"formula": "Sn5Sb4Te", "space_group": "Immm", "property": "orbital make-up of the electronic states", "method": {"name": "r²SCAN+rVV10, with Löwdin's projections of the states", "program": "our DFT code", "known_error": "In our tests on 61 crystals, our DFT code and VASP agreed within 0.05 eV on a centre and 1 point on a share nine times in ten, but another choice of orbitals often changes a share by 10 to 60% of itself, and typically moves a centre by 0.1 eV, or by 0.3 for an early metal's d and 0.7 for a metal's p."}, "notes": ["Our DFT code projects the states on free atoms' orbitals, made orthogonal by Löwdin's method, and our own script averages over energy, so counts and shares are approximate.", "A shell's centre is the mean energy of the middle 80% of its filled states, over all its element's atoms, and its marks are the means around their 10% and 90% points. Its count includes its share of the bonds, so a formally empty shell has one too.", "Energies are from the Fermi level, and states are counted down to −17 eV. A shell may have gaps between its marks, so its centre is a mean and needn't be a level. Weight in a distant band can pull a mark far out, and the centre too.", "Densities of states are of both spins, and are converged to about 5%, except beside narrow peaks and in dips. Those at the Fermi level are averaged over about 0.1 eV, so beside a steep edge they take in its tail.", "The rest of the states lies in shells that aren't named, such as most elements' outer s, or in no orbital, as between the atoms.", "These states are calculated without spin–orbit coupling, which would split Sb 5p, Sn 5p and Te 5p."], "values": {"filled_shells": {"Sn 5s": {"electrons_per_atom": 1.6, "centre_eV": -6.84, "lower_mark_eV": -10.6, "upper_mark_eV": -1.8}, "Sn 5p": {"electrons_per_atom": 2.3, "centre_eV": null, "lower_mark_eV": null, "upper_mark_eV": -0.8}, "Sb 5s": {"electrons_per_atom": 1.7, "centre_eV": -9.21, "lower_mark_eV": -11.1, "upper_mark_eV": -4.3}, "Sb 5p": {"electrons_per_atom": 3.3, "centre_eV": -2.96, "lower_mark_eV": -7.3, "upper_mark_eV": -0.7}, "Te 5s": {"electrons_per_atom": 1.8, "centre_eV": -11.6, "lower_mark_eV": -12.5, "upper_mark_eV": -6.6}, "Te 5p": {"electrons_per_atom": 4.2, "centre_eV": -3.2, "lower_mark_eV": -6.7, "upper_mark_eV": -1.0}}, "states_at_the_fermi_level_per_eV_per_atom": 0.38, "mean_states_per_eV_per_atom_in_ranges_from_the_fermi_level": {"−1.5 to 0 eV": 0.51, "−0.3 to 0 eV": 0.4, "0 to 0.3 eV": 0.46, "0 to 1.5 eV": 0.37}, "shares_at_the_fermi_level_percent": {"Sb 5p": 39, "Sn 5p": 31, "Sn 5s": 16, "Te 5p": 8, "Sb 5s": 3, "the rest": 3}, "states_at_the_fermi_level_per_eV_per_atom_of_its_element": {"Sn 5s": 0.13, "Sn 5p": 0.24, "Sb 5s": 0.029, "Sb 5p": 0.38, "Te 5s": 0.018, "Te 5p": 0.29}}, "structure": {"cell": {"a": 4.31, "b": 6.112, "c": 21.938}, "sites": [["Sn", "2a", 0, 0, 0], ["Sn", "4i", 0, 0, 0.1979], ["Sn", "4i", 0, 0, 0.3948], ["Sb", "4j", 0.5, 0, 0.0986], ["Sb", "4j", 0.5, 0, 0.2978], ["Te", "2d", 0.5, 0, 0.5]], "relaxed_in": "r²SCAN+rVV10", "starting_structure": "a calculated one from the Alexandria database"}, "ground_state": {"method": "r²SCAN+rVV10", "program": "our DFT code", "energy_above_hull_meV_per_atom": 18, "magnetic_order": "none"}, "notes_on_the_results": {"notes": ["Part of Sn 5p lies far down, among the s bands, which pull its lower mark down to −10.0 eV, and can pull its centre too, which comes out at −3.62 eV, so neither is given as a value.", "Within 1.5 eV of the Fermi level the density of states, per eV and atom and averaged over about 0.1 eV, is highest (0.62) at the lower end of that range. Within 1.5 eV of the Fermi level it is lowest (0.21) at +1.05 eV."]}, "run_times": {"this_property": ["Our DFT code, r²SCAN+rVV10 single point with density of states (10 atoms, 9×9×9 k-mesh, 16×16×16 k-mesh for the density of states): 91 s on 16 vCPUs (AMD EPYC)."]}}